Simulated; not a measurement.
{"formula": "Sr2GaBiAs", "space_group": "P2_1/m", "property": "orbital make-up of the electronic states", "method": {"name": "r²SCAN+rVV10, with Löwdin's projections of the states", "program": "our DFT code", "known_error": "In our tests on 61 crystals, our DFT code and VASP agreed within 0.05 eV on a centre and 1 point on a share nine times in ten, but another choice of orbitals often changes a share by 10 to 60% of itself, and typically moves a centre by 0.1 eV, or by 0.3 for an early metal's d and 0.7 for a metal's p."}, "notes": ["Our DFT code projects the states on free atoms' orbitals, made orthogonal by Löwdin's method, and our own script averages over energy, so counts and shares are approximate.", "A shell's centre is the mean energy of the middle 80% of its filled states, over all its element's atoms, and its marks are the means around their 10% and 90% points. Its count includes its share of the bonds, so a formally empty shell has one too.", "Energies are from the Fermi level, and states are counted down to −17 eV. A shell may have gaps between its marks, so its centre is a mean and needn't be a level. Weight in a distant band can pull a mark far out, and the centre too.", "Densities of states are of both spins, and are converged to about 5%, except beside narrow peaks and in dips. Those at the Fermi level are averaged over about 0.1 eV, so beside a steep edge they take in its tail.", "The rest of the states lies in shells that aren't named, such as most elements' outer s, or in no orbital, as between the atoms. Most metals' empty p shells aren't projected on, so their neighbours' counts and shares take in part of that weight.", "The empty d shell of Sr is projected on for the shares, and not for the counts.", "The d shell of Sr is wide enough to take in part of the neighbours' states, so its weight at the Fermi level can be too high.", "These states are calculated without spin–orbit coupling, which would split Bi 6p."], "structure": {"cell": {"a": 7.464, "b": 4.524, "c": 9.85, "beta": 106.73}, "sites": [["Sr", "2e", 0.2227, 0.25, 0.4003], ["Sr", "2e", 0.2399, 0.25, 0.9866], ["Ga", "2e", 0.5076, 0.25, 0.7764], ["Bi", "2e", 0.7112, 0.25, 0.3105], ["As", "2e", 0.8371, 0.25, 0.8138]], "relaxed_in": "r²SCAN+rVV10", "starting_structure": "a calculated one from the Alexandria database"}, "values": {"filled_shells": {"Ga 4s": {"electrons_per_atom": 1.3, "centre_eV": -6.85, "lower_mark_eV": -11.4, "upper_mark_eV": -3.6}, "Ga 4p": {"electrons_per_atom": 2.4, "centre_eV": null, "lower_mark_eV": null, "upper_mark_eV": -0.4}, "Bi 6s": {"electrons_per_atom": 1.7, "centre_eV": -11.2, "lower_mark_eV": -11.7, "upper_mark_eV": -7.6}, "Bi 6p": {"electrons_per_atom": 3.9, "centre_eV": -2.49, "lower_mark_eV": -5.1, "upper_mark_eV": -1.3}, "As 4s": {"electrons_per_atom": 1.7, "centre_eV": -10.58, "lower_mark_eV": -11.2, "upper_mark_eV": -7.0}, "As 4p": {"electrons_per_atom": 4.5, "centre_eV": -2.32, "lower_mark_eV": -4.4, "upper_mark_eV": -1.3}}, "states_at_the_fermi_level_per_eV_per_atom": 0.4, "mean_states_per_eV_per_atom_in_ranges_from_the_fermi_level": {"−1.5 to 0 eV": 0.28, "−0.3 to 0 eV": 0.4, "0 to 0.3 eV": 0.39, "0 to 1.5 eV": 0.36}, "shares_at_the_fermi_level_percent": {"Sr 4d": 34, "Ga 4p": 24, "Bi 6p": 16, "As 4p": 11, "Ga 4s": 5, "Bi 6s": 2, "the rest": 6}, "states_at_the_fermi_level_per_eV_per_atom_of_its_element": {"Sr 4d": 0.34, "Ga 4s": 0.11, "Ga 4p": 0.48, "Bi 6s": 0.034, "Bi 6p": 0.33, "As 4s": 0.005, "As 4p": 0.22}}, "ground_state": {"method": "r²SCAN+rVV10", "program": "our DFT code", "energy_above_hull_meV_per_atom": 97, "magnetic_order": "none"}, "notes_on_the_results": {"notes": ["Part of Ga 4p lies far down, among the s bands, which pull its lower mark down to −10.9 eV, and can pull its centre too, which comes out at −3.42 eV, so neither is given as a value.", "Within 1.5 eV of the Fermi level the density of states, per eV and atom and averaged over about 0.1 eV, is highest (0.87) at the lower end of that range. Within 1.5 eV of the Fermi level it is lowest (0.016) at −0.75 eV."]}, "run_times": {"this_property": ["Our DFT code, r²SCAN+rVV10 single point with density of states, 2 runs (10 atoms, 160 k-points, 945-point k-mesh for the density of states): 41 to 52 s each on 16 vCPUs (AMD EPYC).", "Of these, the runs added for the analysis of the shells (methods run: r²SCAN+rVV10) used 11 vCPU-minutes.", "Of these, the runs added for the analysis of the Fermi level (methods run: r²SCAN+rVV10) used 14 vCPU-minutes.", "A calculation may also rest on runs that weren't added for it."]}}